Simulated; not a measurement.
{"material": "amorphous Si₇₇Zr₁₄B₉ oxide", "family": "silicate glasses and oxynitrides", "design": {"base": "Si", "second": "B", "second_percent": 9, "third": "Zr", "third_percent": 14, "fourth": null, "fourth_percent": 0, "nitrogen": 0}, "nominal_atomic_percent": {"B": 3.05, "O": 66.16, "Si": 26.06, "Zr": 4.74}, "method": "One cell of this glass, which learned potentials quenched from the melt and DFT then relaxed. One cell's values scatter about the glass's. Springs kept the hot anions from pairing. So fast a quench leaves more disorder than a real glass has, and the composition may really crystallise or unmix. VASP then calculated the cells in r²SCAN+rVV10 at one k-point, without spin. A cell counts as relaxed if no force is over 0.15 eV/Å. A learned potential proposes how the ions follow a strain or a field, and directions in which it slides are pinned. That can leave one cell's modulus a fifth too high. The moduli are Voigt's averages, an upper bound. Neighbours are counted within 1.32 times the cation's usual distance to its three nearest anions, and their means are over the cations. The mean bond length averages each kind of bond's median. The formation energy is from the elements' crystals and molecules, whose runs had their own cutoff and k-meshes, with no correction. The electrons' responses are plain r²SCAN's. The spectrum is of independent electrons on a finer mesh, with the empty bands raised by HSE06's shift. Tauc's line is fitted where α is 30,000 to 200,000 per cm, and no gap is given where it ends well below the cells' lowest transitions. The index is at 633 nm, from ε∞ in a finite field, with that spectrum's dispersion.", "check_against_measurements": {"summary": "Against measurements on dense films and bulk glasses of oxides and oxynitrides, this method's mean error, and its root-mean-square error in a change, were: density 1% low and 5% (45 cases); Young's modulus 18% low and 21% (29 cases); index 1% high and 3% (34 cases); dielectric constant κ 3% low and 37% (76 cases); Tauc gap 13% low and 23% (31 cases, and 1 with no value). Over amorphous materials of all sorts, they were 1% high and 2% for 50 bond lengths, and 1% high and 13% for 53 coordination numbers. No formation energy or thermal conductivity was compared.", "properties": {"density": {"bar": "met", "least_change_taken_as_resolved": "12%"}, "Young's modulus": {"bar": "missed, with an error in a change of 21% (23% among films), against a bar of 11% and 64% for predicting no change", "least_change_taken_as_resolved": "26%"}, "refractive index": {"bar": "missed, with an error in a change of 4.1% among films, against a bar of 3.5% and 19% for predicting no change", "least_change_taken_as_resolved": "7%"}, "dielectric constant κ": {"bar": "missed, with an error in a change of 37% (45% among films), against a bar of 15% and 90% for predicting no change", "least_change_taken_as_resolved": "57%"}, "Tauc gap": {"bar": "missed, with an error in a change of 23%, against a bar of 9% and 39% for predicting no change", "least_change_taken_as_resolved": "26%"}, "mean bond length": {"bar": "missed, with an error in a change of 2.7% among films, against a bar of 2% and 22% for predicting no change", "least_change_taken_as_resolved": "4%"}, "mean coordination number": {"bar": "missed, with an error in a change of 13% (15% among films), against a bar of 10% and 69% for predicting no change", "least_change_taken_as_resolved": "17%"}}}, "atoms_in_the_cell": {"B": 4, "O": 68, "Si": 26, "Zr": 5}, "density_g_per_cm3": 2.518, "youngs_modulus_gpa": 61.207, "mean_coordination": 4.114, "mean_bond_length_angstrom": 1.68, "formation_energy_ev_per_atom": -3.011, "static_dielectric_constant": 4.52, "refractive_index": 1.536, "tauc_gap_ev": 6.2, "bulk_modulus_gpa": 34.742, "shear_modulus_gpa": 25.368, "electronic_dielectric_constant": 2.327, "hse06_gap_between_levels_at_gamma_ev": 6.272, "failures": [], "structure_from_the_learned_potential": {"cubic_cell_side_angstrom": 11.583, "positions_angstrom": {"B": [[7.77, 6.04, 10.767], [6.152, 4.32, 10.649], [7.422, 9.358, 0.343], [6.067, 2.913, 8.549]], "O": [[3.911, 10.623, 10.861], [7.397, 11.393, 3.638], [6.711, 3.503, 9.657], [5.835, 9.829, 5.84], [8.314, 1.866, 5.318], [6.481, 5.702, 6.625], [2.373, 3.719, 11.445], [9.588, 2.776, 9.4], [2.811, 10.944, 5.955], [10.535, 2.726, 6.801], [11.138, 1.519, 11.129], [1.356, 10.45, 10.156], [5.77, 1.472, 4.671], [1.869, 8.458, 5.41], [8.831, 7.034, 6.365], [7.425, 2.063, 2.68], [1.94, 6.512, 8.118], [8.974, 6.403, 11.28], [0.311, 8.139, 9.399], [0.854, 9.835, 3.475], [8.442, 11.484, 8.667], [3.801, 8.81, 7.106], [4.163, 10.46, 3.204], [1.03, 5.415, 1.365], [6.692, 9.066, 10.792], [3.563, 1.968, 5.854], [10.813, 8.375, 5.101], [8.634, 8.848, 9.033], [1.527, 6.098, 10.605], [10.705, 10.425, 8.723], [1.137, 3.204, 3.104], [7.57, 6.006, 4.307], [1.18, 1.41, 6.641], [6.657, 0.596, 11.051], [8.171, 7.049, 2.082], [8.301, 8.572, 4.337], [11.422, 4.129, 10.846], [3.944, 1.998, 10.027], [2.234, 9.53, 0.895], [8.634, 1.91, 0.131], [3.711, 2.629, 3.315], [6.928, 10.132, 1.351], [8.747, 8.923, 0.425], [10.8, 5.147, 3.061], [9.684, 0.275, 1.595], [2.995, 4.242, 8.977], [10.714, 7.315, 1.432], [2.194, 1.018, 1.725], [5.016, 10.882, 8.198], [8.71, 4.373, 6.006], [1.331, 9.727, 7.622], [7.056, 5.04, 11.356], [10.569, 2.846, 1.717], [5.183, 3.972, 5.077], [6.163, 8.54, 8.194], [0.561, 2.51, 8.885], [10.368, 2.981, 4.3], [4.833, 4.331, 10.882], [6.36, 1.604, 8.476], [6.037, 8.031, 3.333], [1.321, 4.115, 6.967], [2.81, 8.287, 10.091], [0.862, 7.182, 3.382], [1.913, 0.889, 4.143], [5.358, 3.612, 7.675], [9.141, 9.705, 6.649], [7.215, 6.696, 9.699], [3.735, 5.361, 6.71]], "Si": [[9.464, 2.994, 5.617], [0.5, 2.726, 7.289], [10.117, 1.615, 0.799], [1.17, 4.812, 11.466], [4.561, 2.533, 4.699], [5.199, 4.724, 6.512], [7.296, 1.377, 4.139], [0.512, 9.709, 8.997], [7.496, 7.388, 3.488], [5.233, 9.552, 7.323], [2.233, 2.029, 2.97], [7.923, 5.774, 5.861], [9.294, 8.44, 5.642], [2.475, 5.044, 7.684], [11.062, 2.755, 10.051], [11.132, 3.561, 3.032], [9.2, 7.444, 0.911], [2.6, 9.698, 10.92], [0.067, 6.308, 2.3], [7.173, 8.296, 9.414], [9.202, 10.131, 8.231], [1.669, 7.255, 9.537], [3.519, 3.515, 10.316], [2.37, 0.881, 5.714], [2.453, 9.457, 6.525], [0.659, 8.488, 4.328]], "Zr": [[8.061, 1.539, 9.713], [7.678, 0.481, 1.43], [5.002, 0.313, 9.882], [2.336, 10.699, 2.474], [5.922, 9.937, 3.876]]}}, "structure_relaxed_by_dft": {"cubic_cell_side_angstrom": 11.518, "positions_angstrom": {"B": [[7.893, 6.002, 10.658], [6.217, 4.349, 10.505], [7.292, 9.247, 0.352], [6.029, 2.912, 8.416]], "O": [[3.726, 10.521, 10.578], [7.354, 11.318, 3.604], [6.733, 3.542, 9.478], [5.901, 9.698, 5.708], [8.433, 1.887, 5.154], [6.384, 5.732, 6.564], [2.46, 3.836, 11.371], [9.561, 2.817, 9.506], [2.78, 10.882, 5.857], [10.465, 2.623, 6.872], [11.036, 1.366, 11.165], [1.092, 10.268, 10.31], [5.818, 1.505, 4.753], [1.725, 8.418, 5.548], [8.723, 7.035, 6.374], [7.307, 2.047, 2.633], [1.894, 6.538, 7.966], [9.093, 6.365, 11.187], [0.143, 8.108, 9.138], [0.848, 9.745, 3.507], [8.421, 0.012, 8.623], [3.86, 8.725, 6.968], [4.192, 10.401, 3.218], [1.282, 5.697, 1.276], [6.603, 8.986, 10.703], [3.548, 1.969, 5.817], [10.661, 8.399, 5.125], [8.635, 8.928, 9.027], [1.078, 5.899, 10.263], [10.695, 10.465, 8.409], [1.176, 3.247, 2.921], [7.623, 5.871, 4.298], [1.221, 1.376, 6.761], [6.528, 0.579, 10.954], [8.257, 6.892, 2.069], [8.185, 8.483, 4.267], [11.377, 3.912, 11.22], [3.938, 2.052, 9.926], [2.334, 9.423, 0.971], [8.546, 1.857, 0.194], [3.735, 2.532, 3.269], [6.754, 9.99, 1.377], [8.616, 8.841, 0.449], [10.748, 5.066, 2.613], [9.439, 0.027, 1.52], [3.026, 4.329, 8.894], [10.756, 7.434, 1.394], [2.2, 0.953, 1.721], [5.065, 10.808, 8.041], [8.627, 4.33, 6.158], [1.612, 9.812, 7.821], [7.16, 5.002, 11.229], [10.406, 2.442, 2.027], [5.141, 3.992, 4.966], [6.217, 8.468, 8.084], [0.574, 2.568, 8.994], [10.511, 3.352, 4.464], [4.901, 4.382, 10.747], [6.298, 1.597, 8.403], [6.009, 7.817, 3.213], [1.272, 4.075, 6.966], [2.565, 8.105, 10.135], [0.754, 7.077, 3.508], [1.802, 0.977, 4.16], [5.307, 3.59, 7.539], [8.907, 9.726, 6.571], [7.335, 6.673, 9.598], [3.655, 5.345, 6.575]], "Si": [[9.484, 3.039, 5.652], [0.492, 2.689, 7.377], [9.989, 1.406, 0.883], [1.181, 4.828, 11.437], [4.568, 2.511, 4.668], [5.127, 4.73, 6.405], [7.293, 1.371, 4.106], [0.464, 9.694, 8.935], [7.48, 7.214, 3.423], [5.292, 9.462, 7.189], [2.224, 2.018, 2.927], [7.866, 5.733, 5.89], [9.133, 8.435, 5.615], [2.428, 5.058, 7.592], [11.015, 2.696, 10.194], [11.085, 3.53, 2.981], [9.226, 7.411, 0.895], [2.463, 9.569, 10.892], [0.141, 6.35, 2.212], [7.196, 8.268, 9.334], [9.135, 10.177, 8.129], [1.447, 7.172, 9.389], [3.561, 3.587, 10.215], [2.335, 0.9, 5.71], [2.483, 9.428, 6.542], [0.589, 8.432, 4.398]], "Zr": [[7.993, 1.606, 9.699], [7.47, 0.446, 1.403], [4.911, 0.301, 9.724], [2.351, 10.604, 2.527], [5.972, 9.754, 3.743]]}}, "run_times": ["melt and quench on the learned potential PET-MAD-S 1.6 (with VASP's single points, to correct its pressure), 6 runs (98 to 103 atoms): 3,771 to 7,371 s each on 4 vCPUs (AMD EPYC, Intel Xeon).", "r²SCAN+rVV10 relaxation in VASP, 6 runs (98 to 103 atoms): 345 to 954 s each on 16 vCPUs (AMD EPYC).", "r²SCAN response to a field in VASP, 4 runs (98 to 103 atoms): 868 to 2,184 s each on 16 vCPUs (AMD EPYC, Intel Xeon).", "r²SCAN+rVV10 force constants in VASP, 4 runs (98 to 103 atoms): 381 to 605 s each on 16 vCPUs (AMD EPYC, Intel Xeon).", "r²SCAN+rVV10 elastic constants in VASP, 6 runs (98 to 103 atoms): 835 to 1,547 s each on 16 vCPUs (AMD EPYC).", "HSE06 levels in VASP, 4 runs (98 to 103 atoms): 143 to 206 s each on 16 vCPUs (AMD EPYC, Intel Xeon).", "r²SCAN optical spectrum in VASP, 4 runs (98 to 103 atoms): 569 to 957 s each on 16 vCPUs (AMD EPYC).", "r²SCAN response to a field in VASP (again, by damped steps, as the Born charges had missed their sum rule) (98 atoms): 1,142 s on 16 vCPUs (Intel Xeon)."]}